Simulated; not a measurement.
{"formula": "LaOS", "space_group": "Cmce", "property": "lattice thermal conductivity", "of": {"temperature_K": 300}, "method": {"name": "the phonons' Boltzmann equation with three-phonon, four-phonon and isotope scattering, and wave-like tunnelling between branches, on forces from r²SCAN", "program": "The DFT code, phono3py 4.13 and FourPhonon 1.3, with our own scripts for the force constants", "known_error": "In our test of r²SCAN near 300 K on 44 crystals that are bonded in three dimensions, it lay typically 13% above single crystals' measured values and 50% above polycrystals', and one in ten was off by a factor of 2."}, "notes": ["The conductivity is a mean over directions, for the perfect lattice as it is at 0 K, whether or not that survives to this temperature.", "The force constants were fitted to the forces in 118 randomly displaced supercells, with Born charges found by perturbation theory with r²SCAN.", "The strongest bonds set the cubic forces' share, which says little of a loosely held atom.", "The carriers' medians are weighted by the heat that each mode carries, and that of the free path needn't be the product of the other two. These medians follow whichever modes still carry the heat, so more scattering can raise them.", "Branches are counted from the lowest at each wavevector.", "The phonons' mesh has 810 wavevectors, and a listed mode's share of the heat is that of all its equivalent wavevectors together. The modes nearest Γ also stand for the longer waves that the mesh misses, so their shares, and those of the lowest frequencies, depend on the mesh.", "Tunnelling between branches is in the conductivity, and is left out of the shares of the heat and of the medians.", "The grains' walls are taken to scatter every phonon. The values by axis within one grain have the bulk crystal's tunnelling.", "Wavevectors q are in the reciprocal axes of the conventional cell.", "The remaining notes are on the crystal's structure and ground state.", "The gap in r²SCAN is typically 20 to 30% too narrow, by our tests."], "structure": {"cell": {"a": 13.271, "b": 5.95, "c": 5.945}, "sites": [["La", "8d", 0.1612, 0, 0], ["O", "8e", 0.25, 0.2442, 0.25], ["S", "8f", 0, 0.1247, 0.625]], "relaxed_in": "r²SCAN", "starting_structure": "a measured one from the Crystallography Open Database"}, "values": {"conductivity_W_per_m_K": 5.9, "conductivity_by_axis_W_per_m_K": {"a": 3.8, "b": 7.1, "c": 6.9}, "isotopically_pure_conductivity_W_per_m_K": 6.0, "conductivity_in_100_nm_grains_W_per_m_K": 4.0, "conductivity_by_axis_within_one_100_nm_grain_W_per_m_K": {"a": 2.0, "b": 5.0, "c": 4.8}, "frequency_below_which_heat_is_carried_in_100_nm_grains_cm-1": {"50%": 80, "90%": 316}, "percent_of_heat_by_the_lowest_three_branches_in_100_nm_grains": 54, "lattice_thermal_diffusivity_mm2_per_s": 3.2, "isochoric_heat_capacity_MJ_per_m3_K": 1.86, "heat_carriers": {"median_free_path_nm": 31, "median_speed_km_per_s": 2.8, "median_lifetime_ps": 11, "percent_of_heat_capacity_that_carries_half_the_heat": 1.3}, "frequency_below_which_heat_is_carried_cm-1": {"50%": 58, "90%": 269}, "percent_of_heat_by_frequency_cm-1": {"0 to 50": 39, "50 to 100": 35, "100 to 150": 11, "150 to 200": 4, "200 to 250": 1, "250 to 300": 2, "300 to 350": 4, "over 350": 4}, "percent_of_heat_by_branch": {"1": 16, "2": 25, "3": 28, "4": 3, "5": 2, "6": 3, "7 to 36": 23}, "modes_that_carry_the_most_heat": [{"branch": 3, "at": "q = (1/5, 0, 0)", "equivalent_wavevectors": 2, "frequency_cm-1": 26, "speed_km_per_s": 5.1, "lifetime_ps": 160, "percent_of_heat": 4.6}, {"branch": 3, "at": "q = (0, 0, 1/9)", "equivalent_wavevectors": 2, "frequency_cm-1": 35, "speed_km_per_s": 5.5, "lifetime_ps": 78, "percent_of_heat": 3.6}, {"branch": 3, "at": "q = (0, 1/9, 0)", "equivalent_wavevectors": 2, "frequency_cm-1": 35, "speed_km_per_s": 5.5, "lifetime_ps": 68, "percent_of_heat": 3.1}, {"branch": 3, "at": "q = (0, 1/9, 1/9)", "equivalent_wavevectors": 4, "frequency_cm-1": 50, "speed_km_per_s": 5.5, "lifetime_ps": 36, "percent_of_heat": 2.7}, {"branch": 3, "at": "q = (1/5, 1/9, 1/9)", "equivalent_wavevectors": 8, "frequency_cm-1": 54, "speed_km_per_s": 5.0, "lifetime_ps": 18, "percent_of_heat": 1.9}, {"branch": 1, "at": "q = (1/5, 1/9, 0)", "equivalent_wavevectors": 4, "frequency_cm-1": 23, "speed_km_per_s": 3.0, "lifetime_ps": 82, "percent_of_heat": 1.8}, {"branch": 1, "at": "q = (1/5, 0, 1/9)", "equivalent_wavevectors": 4, "frequency_cm-1": 24, "speed_km_per_s": 3.0, "lifetime_ps": 80, "percent_of_heat": 1.7}, {"branch": 2, "at": "q = (0, 1/9, 1/9)", "equivalent_wavevectors": 4, "frequency_cm-1": 27, "speed_km_per_s": 2.9, "lifetime_ps": 77, "percent_of_heat": 1.7}], "heat_capacity_weighted_anharmonic_linewidth_percent_of_frequency": 2.0, "cubic_forces_at_classical_thermal_displacements_percent_of_harmonic": 16, "four_phonon_percent_of_heat_carrying_phonons_scattering": 5, "tunnelling_percent_of_conductivity": 4}, "ground_state": {"method": "r²SCAN", "program": "dft", "energy_above_hull_meV_per_atom": 0, "magnetic_order": "none"}, "notes_on_the_results": {"notes": ["The conductivity would be 5% higher without four-phonon scattering, and unchanged in the relaxation-time approximation.", "Our own correction for the longest sound waves, which phono3py's mesh samples poorly, gives 11% of the conductivity.", "Tunnelling isn't calculated again for the mean values without four-phonon scattering, with one isotope of each element and in grains, but is held at 0.26 W/(m K).", "By the fitted force constants, the lowest optical mode at Γ is 110 cm⁻¹, with 73% of its kinetic energy on S and 26% on La; and the lowest mode of the waves that double the cell, at the zone-boundary point q = (1, 0, 0), is 44 cm⁻¹, moving the atoms mostly along c, with 89% of its kinetic energy on La and 10% on O.", "A separate calculation of its harmonic spectrum, by frozen waves, found no imaginary mode at its own wavevectors."]}, "run_times": {"this_property": ["Drawing of randomly displaced supercells: 2 s on 4 vCPUs (AMD EPYC).", "r²SCAN single point, 114 runs: from 8 s (48 atoms, 6 k-points) to 29 s (60 atoms, 12 k-points) on 16 vCPUs (AMD EPYC), summing to 29 min.", "r²SCAN single point, 8 runs (36 atoms): from 17 s to 26 s (both of those: 2×2×2 k-mesh) on 4 vCPUs (AMD EPYC), summing to 3.0 min.", "r²SCAN DFPT permittivity and Born charges with their ground state (12 atoms, 64 k-points, further k-points of its own for the field's response): 27 s on 16 vCPUs (AMD EPYC).", "phono3py and FourPhonon, phonon Boltzmann transport with three-phonon scattering and randomly sampled four-phonon processes, after a fit of force constants to given forces (12 atoms, 810 three-phonon q-points): 4.1 min on 16 vCPUs (Intel Xeon).", "Together these used 9.1 vCPU-hours."]}}